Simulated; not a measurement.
{"formula": "ScCo3", "space_group": "P6_3/mmc", "property": "Bader charges", "method": {"name": "r²SCAN, with Bader's analysis of the density", "program": "our DFT code", "known_error": "In our tests on over 100 crystals, our DFT code's and VASP's mean charges of an element differed by 0.01 e in the median, and by about 0.3 e at most, in perchlorates, where our DFT code's match a calculation with all the electrons."}, "notes": ["Sites are numbered by element in the order of the structure's list, and are given only where an element's atoms differ by 0.05 e or more.", "A Bader charge is not an oxidation state: in a salt it's usually smaller, and in an alloy it also counts how the atoms share the space.", "Our own script averages the atoms' charges, and gives any maximum of the density on a bond between two like atoms of a non-metal or metalloid to those atoms.", "Electrons between the atoms, as in an electride, count as an atom's unless the density has a maximum there.", "The remaining notes are on the crystal's structure and ground state.", "r²SCAN puts the magnetic metals Cr, Fe and Co too low in energy beside many of their compounds, so one that has been made can seem unstable, most of all where that element is among its competing phases.", "r²SCAN can give a metal moments that are too large, or that the real one lacks, and can choose the wrong order."], "values": {"mean_charges_e": {"Sc": 1.53, "Co": -0.51}, "charges_of_unlike_sites_e": {"Sc1": 1.6, "Sc2": 1.49, "Co1": -0.67, "Co2": -0.34, "Co3": -0.37, "Co4": -0.53}, "mean_basin_volumes_Å3": {"Sc": 10.7, "Co": 14.1}}, "structure": {"cell": {"a": 4.844, "c": 15.685}, "sites": [["Sc", "2c", "1/3", "2/3", 0.25], ["Sc", "4f", "1/3", "2/3", 0.0373], ["Co", "2a", 0, 0, 0], ["Co", "2b", 0, 0, 0.25], ["Co", "2d", "1/3", "2/3", 0.75], ["Co", "12k", 0.1673, 0.3346, 0.625]], "relaxed_in": "r²SCAN", "starting_structure": "a guess, made by putting other elements into another crystal's structure, and relaxing or resizing it with learned potentials"}, "ground_state": {"method": "r²SCAN", "program": "our DFT code", "energy_above_hull_meV_per_atom": 15, "magnetic_order": "ferromagnetic"}, "run_times": {"this_property": ["Our DFT code, r²SCAN single point with Bader charges (24 atoms, 400 k-points, spin-polarised): 3.8 min on 16 vCPUs (Intel Xeon)."]}}